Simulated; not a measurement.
{"formula": "La3YO", "space_group": "Pm-3m", "property": "optical response and colour of a metal", "method": {"name": "r²SCAN+rVV10", "program": "dft", "known_error": "In our tests on 21 metals, its reflectance near 633 nm missed the measured one by 4 percentage points in the median, but by 19 to 28 in copper, TiN and AuAl₂, and in an earlier test by 38 in VN."}, "notes": ["The spectrum is that of independent particles, without local fields or spin–orbit coupling. The free electrons' damping isn't calculated, but taken as 0.1 eV. The transitions between bands are smeared by 0.1 eV, and their lifetimes, which would smooth peaks and dips, are left out.", "A reflectance is a flat surface's at normal incidence, and the colour is that of its mirror reflection in daylight. They and ε are means over polarisations. The film is free-standing and has that mean ε, and the sunlight is AM1.5G. The sphere is far smaller than the wavelength, and a value for a range is a mean over photon energy. The dip is the lowest clear local minimum from 390 to 750 nm, and its place is only rough.", "r²SCAN+rVV10 misplaces the f levels of La, so the transitions from or to them are unreliable.", "The lowest plasmon is taken as the first energy at which ε₁ rises through zero with an ε₂ under 2, or under 5 if that zero is sharp. The strongest peak of energy loss can lie far higher."], "values": {"unscreened_plasma_energy_of_free_electrons_eV": 4.09, "lowest_plasmon_eV": 6.75, "interband_onset_eV": null, "reflectance_percent": {"450 nm": 63, "550 nm": 69, "633 nm": 72, "650 nm": 71}, "permittivity_at_633_nm": {"ε1": -16, "ε2": 20}, "dip_in_reflectance": {"wavelength_nm": 430, "reflectance_percent": 61}, "interband_ε2": {"0.5 eV": 82, "0.75 eV": 49, "1 eV": 36, "1.25 eV": 29, "1.5 eV": 27, "2 eV": 17, "3 eV": 8.4, "5 eV": 3.2}, "plasmonic_quality_−ε1/ε2_at_633_nm": 0.81, "colour_CIELAB": {"L*": 86, "a*": 0, "b*": 5, "C*": 5}, "sunlight_absorbed_by_an_opaque_piece_percent": 31, "daylight_through_a_10_nm_film_percent": 27, "absorption_of_a_small_sphere_in_water_um2_per_um3": {"400 to 700 nm": 19, "700 to 1350 nm": 4.6}, "mean_interband_ε2_from_800_to_2500_nm": 40}, "structure": {"cell": {"a": 5.165}, "sites": [["La", "3c", 0, 0.5, 0.5], ["Y", "1a", 0, 0, 0], ["O", "1b", 0.5, 0.5, 0.5]], "relaxed_in": "r²SCAN+rVV10", "starting_structure": "a calculated one from the Alexandria database"}, "ground_state": {"method": "r²SCAN+rVV10", "program": "dft", "energy_above_hull_meV_per_atom": 56, "magnetic_order": "none"}, "notes_on_the_results": {"notes": ["With the transitions between bands, the lowest plasmon lies at 6.75 eV, where the mean ε₁ rises through zero and ε₂, with the free electrons' part, is 1.9.", "Up to 8 eV, the mean ε₂ of the transitions between bands has a local peak of 2.8 at 7.5 eV. It is already over 1 at 0.3 eV, the lowest energy that is looked at, so no onset is given. A clear window, in which it stays under 1 just above the plasmon, is looked for only where the plasmon lies under 5 eV.", "The absorption of a small sphere of it in water has no strong, clear peak between 0.5 and 5 eV, but rises to 128 μm² per μm³ by 5 eV. The sphere's plasmon needs ε₁ near −3.5 and a small ε₂."]}, "run_times": {"this_property": ["r²SCAN+rVV10 single point with independent-particle optics (5 atoms, 500 k-points, 80 empty bands): 2.6 min on 4 vCPUs (AMD EPYC)."]}}